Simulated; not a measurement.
{"formula": "Li3PO4", "space_group": "Pmn2_1", "property": "vacancy", "of": {"defect": "Li vacancy", "site": ["Li", "2a", 0, 0.1581, 0], "charge": 0}, "method": {"name": "r²SCAN supercell, relaxed in a fixed cell", "program": "dft", "known_error": "In 25 pure metals the vacancy's energy was 0.3 eV from the measured one on average and up to 1.1 eV off, and five vacancies other than O's in compounds with a gap were 0.2 to 1.1 eV too low; no alloy or metallic compound was checked, and of magnetic compounds only two oxides, whose O vacancies were 0.3 and 0.9 eV too high."}, "notes": ["It is in a supercell of 128 atoms that repeats every 11.4 Å.", "In the compound the chemical potential of Li is at most its element's, and wherever it is lower, the vacancy costs less by as much.", "Only the neutral defect was calculated, though in a crystal with a gap a charged one may cost less.", "An element's sites are numbered in the order in which the structure lists them.", "The remaining notes are on the crystal's structure and ground state.", "The gap in r²SCAN is typically 20 to 30% too narrow, by our tests."], "caution": "Some of these results are doubtful; see the notes after them.", "values": {"formation_energy_with_its_atom_put_in_its_element_eV": 5.75, "the_same_with_no_atom_moved_eV": 6.04, "element_as": "bcc Li (space group Im-3m)", "change_of_net_moment_muB": 1.0}, "structure": {"cell": {"a": 6.086, "b": 5.213, "c": 4.83}, "sites": [["Li", "2a", 0, 0.1581, 0], ["Li", "4b", 0.2473, 0.3272, 0.5009], ["P", "2a", 0, 0.8254, 0.509], ["O", "2a", 0, 0.1065, 0.4072], ["O", "2a", 0, 0.8198, 0.8285], ["O", "4b", 0.2082, 0.6865, 0.4026]], "relaxed_in": "r²SCAN", "starting_structure": "a measured one from the Crystallography Open Database"}, "ground_state": {"method": "r²SCAN", "program": "dft", "energy_above_hull_meV_per_atom": 0, "magnetic_order": "none"}, "notes_on_the_results": {"notes": ["Of the sites that DFT relaxed, the cheapest is Li1.", "Relaxing moves the nearest atoms: 4 O by 0.18 Å outwards on average.", "The crystal's gap in r²SCAN is 6.83 eV, and the vacancy leaves 1.0 empty states about 0.1 eV above the valence band. Its filled levels lie up to about 0.1 eV above the valence band.", "Many real oxides, nitrides and halides trap a hole on one or two anions beside a cation's vacancy, and a functional without exact exchange tends to spread it. So such a vacancy's empty levels may lie much deeper in the gap, and nothing here shows that it is a shallow acceptor.", "A learned potential (PET-OMat) gave DFT its first guesses, and found no other low minimum by pushing the atoms around this vacancy. Also relaxed: Li2, 0.14 eV higher (its largest move is O's 0.17 Å)."]}, "run_times": {"this_property": ["The learned potential PET-OMat, relaxations of a supercell with a vacancy (127 atoms, 2 defect positions): 3.5 min on 16 vCPUs (AMD EPYC).", "r²SCAN relaxation in a fixed cell, 5 runs (4 k-points): from 24 s (127 atoms, 5 steps) to 44 s (127 atoms, spin-polarised, 4 steps) on 16 vCPUs (Intel Xeon), summing to 3.0 min.", "r²SCAN single point, 8 runs (127 atoms, spin-polarised): from 37 s (4 k-points) to 1.8 min (16 k-points) on 16 vCPUs (Intel Xeon), summing to 8.8 min.", "r²SCAN single point, 2 runs (16 atoms): 6 s (32 k-points) and 11 s (128 k-points) on 4 vCPUs (Intel Xeon).", "Together these used 4.1 vCPU-hours.", "Its runs, timed or not, include those on the perfect crystal, but not any shared ones behind its element's energy."]}}